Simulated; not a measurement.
{"material": "amorphous Zn₀.₈Ta₀.₂O₁.₃ on monolayer WS₂", "family": "amorphous insulators on monolayer channels", "design": {"channel": "WS2", "host": "Zn", "guest": "Ta", "share": 0.2, "nitrogen": 0}, "what": "one periodic stack of amorphous Zn₀.₈Ta₀.₂O₁.₃ and monolayer WS₂, with two interfaces", "formula": "Ta12W12Zn48H8O82S24", "method": "A stack is periodic, with one perfect trigonal prismatic sheet of 12 formula units between the two faces of a film of the insulator. The film was melted and quenched alone by the learned potential PET-MAD, with every mass set to 25 u, and four hydrogens on each face, which extra anions balance (two H₂O in an oxide). Restraints kept it within 21 Å, the anions apart, and each hydrogen on an anion near its face. That potential, with D3's dispersion, laid the sheet on the film and set the stack's height. Then r²SCAN+rVV10 relaxed its atoms for up to about eight steps at Γ, and r²SCAN at one other k-point lined up the sheet and the film's middle by the potentials at their atoms. The insulator's edges are medians over 6 cells of the glass alone, which PET-MAD quenched and r²SCAN relaxed. They are from PBE0 with 1/ε∞ of exact exchange, in one snapshot of PET-MAD's zero-point and 300 K vibrations. The sheet is cut from the 2H crystal, as r²SCAN+rVV10 relaxes that. Its edges are the free sheet's in HSE06, each moved as spin–orbit coupling moves r²SCAN's. The code is our DFT code, but for the crystal, the spin–orbit shifts and the glass's ε∞, which are VASP's.", "check_against_measurements": {"summary": "This method failed its check, against 20 barriers for holes by photoemission on MoS₂ and WS₂ of one or more layers. A change of insulator was 1.31 eV off (root mean square), where 0.5 was allowed and predicting no change gives 1.28. The values were 1.0 eV off, and the worst, one each of TiO₂ and ZnO, 2.5 eV. Three changes of channel on silica were 0.95 eV off, against 0.57. Six conduction edges by internal photoemission were from 0.4 eV too low to 1.4 eV too high. These figures are from before hydrogen was tethered to the anions in the melt. The channel's gap, which the barrier for electrons subtracts, is unchecked, as are the density, the permittivity and the bonds.", "properties": {}}, "caveats": ["The barriers rest on the dipoles of the film's faces, which the potential and the assumed amount of hydrogen set, and the standard errors leave that out. The potential feels no long-range field, and nothing keeps a film unpolarised. So a stack's barriers are for the film's middle, between faces whose own can differ by 2 eV. An insulator that is grown on a sheet may meet it quite differently, and its screening of the sheet's gap isn't included.", "A stack has a gap if r²SCAN gives it over 0.3 eV at its one k-point. The others are averaged in, and the mean is unsound if they are the majority.", "By our own rule, a cell is partly crystallised if its cations' strongest Bragg peak is over half a perfect crystal's. Glassy ones have 0.15 to 0.4 of it, and some lie between.", "The hybrid's gaps of these glasses can miss those of real films by about 2 eV either way. Silica's is 9.9 eV against a measured 8.9 (Afanas'ev and Stesmans, 2000).", "The quick quench leaves defects in some films, such as molecules of water, or silicon with under four anions."], "this_stack": {"electron_barrier_ev": 0.551, "hole_barrier_ev": 1.625, "r2scan_gap_at_one_k_point_ev": 2.421}, "mean_of_all_stacks": {"electron_barrier_ev": 0.797, "hole_barrier_ev": 1.379, "percent_with_a_gap": 100.0}, "partly_crystallised": false, "strongest_bragg_peak_of_the_cations": 0.215, "closest_pair_across_without_hydrogen": {"atoms": "S–O", "angstrom": 3.03}, "hydrogens_on_no_anion": 0, "quench_ps": 16.2, "structure_from_learned_potential": {"lattice_angstrom": [[10.97, 0.0, 0.0], [-5.485, 9.5, 0.0], [0.0, 0.0, 25.584]], "sites_fractional": [["W", 0.1799, 0.6927, 0.0634], ["S", 0.8468, 0.3603, 0.0019], ["S", 0.848, 0.3624, 0.1236], ["W", 0.3465, 0.0292, 0.0635], ["S", 0.0141, 0.6935, 0.0021], ["S", 0.013, 0.6961, 0.1232], ["W", 0.18, 0.1948, 0.0629], ["S", 0.8456, 0.8591, 0.0023], ["S", 0.8475, 0.8617, 0.1242], ["W", 0.3475, 0.5272, 0.0636], ["S", 0.0131, 0.1942, 0.0019], ["S", 0.0129, 0.1942, 0.1242], ["W", 0.5146, 0.8604, 0.0635], ["S", 0.1817, 0.5276, 0.0025], ["S", 0.1804, 0.5269, 0.1244], ["W", 0.5135, 0.3606, 0.0637], ["S", 0.1808, 0.0286, 0.0018], ["S", 0.1789, 0.0286, 0.1238], ["W", 0.6797, 0.6932, 0.0636], ["S", 0.3475, 0.361, 0.0021], ["S", 0.3464, 0.3601, 0.1247], ["W", 0.8471, 0.0275, 0.063], ["S", 0.5135, 0.6941, 0.0023], ["S", 0.5138, 0.6944, 0.1248], ["W", 0.6799, 0.1943, 0.0633], ["S", 0.3464, 0.8617, 0.0036], ["S", 0.3475, 0.8607, 0.1234], ["W", 0.8461, 0.5272, 0.0628], ["S", 0.5134, 0.1941, 0.0023], ["S", 0.5138, 0.194, 0.1248], ["W", 0.0138, 0.8622, 0.0626], ["S", 0.6793, 0.5268, 0.0022], ["S", 0.6813, 0.5274, 0.1247], ["W", 0.0145, 0.3611, 0.063], ["S", 0.6797, 0.0273, 0.0022], ["S", 0.6808, 0.0281, 0.1242], ["Zn", 0.9558, 0.8831, 0.7592], ["Zn", 0.1507, 0.9681, 0.5106], ["O", 0.2203, 0.4237, 0.8005], ["Ta", 0.3321, 0.7542, 0.3613], ["O", 0.8763, 0.7366, 0.252], ["Zn", 0.6956, 0.7321, 0.681], ["Ta", 0.8354, 0.3018, 0.7409], ["O", 0.0647, 0.9506, 0.5795], ["O", 0.0144, 0.6601, 0.6146], ["O", 0.2806, 0.3649, 0.6147], ["Zn", 0.3524, 0.2002, 0.3463], ["Zn", 0.035, 0.6688, 0.8931], ["Zn", 0.3071, 0.9413, 0.8659], ["Zn", 0.3116, 0.1598, 0.6931], ["O", 0.3484, 0.6968, 0.5945], ["Zn", 0.9848, 0.9118, 0.8675], ["O", 0.9531, 0.2632, 0.481], ["O", 0.3507, 0.1675, 0.6178], ["O", 0.3383, 0.0486, 0.7444], ["O", 0.2662, 0.8055, 0.8009], ["Zn", 0.3717, 0.0123, 0.5829], ["Zn", 0.1676, 0.4709, 0.7277], ["O", 0.1059, 0.0595, 0.67], ["Zn", 0.366, 0.5252, 0.5692], ["Zn", 0.7061, 0.1709, 0.6267], ["Zn", 0.1663, 0.6711, 0.5674], ["O", 0.4891, 0.8384, 0.5071], ["O", 0.2941, 0.9115, 0.4145], ["Zn", 0.9167, 0.6144, 0.477], ["Zn", 0.6144, 0.8378, 0.4545], ["O", 0.5521, 0.5135, 0.2498], ["Zn", 0.8519, 0.8633, 0.5705], ["O", 0.4059, 0.242, 0.4189], ["O", 0.6692, 0.4669, 0.5777], ["Ta", 0.1024, 0.8621, 0.3803], ["Zn", 0.0506, 0.42, 0.8296], ["O", 0.3757, 0.8103, 0.8933], ["O", 0.9529, 0.4004, 0.4054], ["O", 0.9204, 0.8659, 0.3592], ["O", 0.5077, 0.8443, 0.3957], ["O", 0.2411, 0.8646, 0.5333], ["O", 0.7494, 0.2346, 0.2325], ["Zn", 0.8872, 0.1775, 0.5478], ["O", 0.2266, 0.9122, 0.2235], ["Zn", 0.6446, 0.9476, 0.72], ["Zn", 0.3521, 0.0132, 0.2785], ["Zn", 0.6197, 0.9504, 0.3303], ["O", 0.5828, 0.6788, 0.5629], ["O", 0.1947, 0.0023, 0.3307], ["O", 0.8556, 0.7172, 0.5261], ["O", 0.9882, 0.1738, 0.3766], ["O", 0.8359, 0.5391, 0.8859], ["O", 0.5773, 0.5364, 0.3623], ["Ta", 0.8214, 0.1954, 0.4147], ["O", 0.7607, 0.1337, 0.6907], ["Ta", 0.1152, 0.4566, 0.4648], ["O", 0.6765, 0.8345, 0.298], ["O", 0.3373, 0.29, 0.7496], ["O", 0.8117, 0.918, 0.7262], ["O", 0.1919, 0.1698, 0.5263], ["O", 0.3637, 0.5387, 0.709], ["O", 0.8793, 0.9965, 0.8938], ["O", 0.2083, 0.4711, 0.5251], ["Zn", 0.0454, 0.7543, 0.2335], ["Zn", 0.6832, 0.7824, 0.7947], ["Ta", 0.0526, 0.841, 0.6409], ["O", 0.0277, 0.0488, 0.8046], ["O", 0.9301, 0.6693, 0.4049], ["O", 0.733, 0.1471, 0.3469], ["O", 0.7073, 0.4607, 0.4729], ["Ta", 0.5581, 0.8529, 0.5779], ["O", 0.4548, 0.4312, 0.5158], ["Ta", 0.1669, 0.1783, 0.6002], ["O", 0.9611, 0.481, 0.7744], ["Zn", 0.3009, 0.2977, 0.4712], ["O", 0.3582, 0.6153, 0.3278], ["O", 0.2481, 0.8989, 0.6507], ["O", 0.0129, 0.2755, 0.7264], ["Zn", 0.4758, 0.3074, 0.5685], ["O", 0.992, 0.0859, 0.2665], ["Zn", 0.9528, 0.5353, 0.3575], ["Zn", 0.7224, 0.5555, 0.8332], ["O", 0.0623, 0.5888, 0.2242], ["O", 0.1053, 0.5419, 0.889], ["Zn", 0.8706, 0.8917, 0.284], ["O", 0.0845, 0.9581, 0.442], ["O", 0.5406, 0.0069, 0.602], ["O", 0.0451, 0.568, 0.5056], ["O", 0.6603, 0.1845, 0.4451], ["O", 0.0457, 0.7985, 0.7197], ["O", 0.8581, 0.2346, 0.8172], ["O", 0.7551, 0.9647, 0.5566], ["O", 0.1861, 0.6493, 0.7039], ["Ta", 0.6559, 0.5869, 0.52], ["O", 0.4723, 0.1573, 0.5225], ["Zn", 0.9463, 0.0025, 0.4158], ["Zn", 0.9203, 0.4059, 0.2471], ["O", 0.7962, 0.2927, 0.5701], ["O", 0.4472, 0.8685, 0.7173], ["Zn", 0.4651, 0.2241, 0.7934], ["Zn", 0.4416, 0.0953, 0.4491], ["Zn", 0.145, 0.2297, 0.7766], ["Zn", 0.6351, 0.1164, 0.8258], ["Zn", 0.8362, 0.4772, 0.6071], ["Zn", 0.5842, 0.415, 0.4148], ["O", 0.654, 0.2459, 0.7641], ["O", 0.538, 0.4236, 0.8158], ["Zn", 0.9891, 0.5954, 0.7114], ["Zn", 0.6662, 0.2438, 0.3005], ["O", 0.643, 0.9458, 0.8044], ["O", 0.6581, 0.6871, 0.4556], ["O", 0.5931, 0.8133, 0.6501], ["O", 0.8349, 0.7558, 0.8195], ["Zn", 0.7574, 0.6972, 0.389], ["Zn", 0.4322, 0.7913, 0.8237], ["Zn", 0.3135, 0.8025, 0.4763], ["Ta", 0.0762, 0.235, 0.3114], ["O", 0.273, 0.3115, 0.3204], ["Zn", 0.9375, 0.0984, 0.6842], ["O", 0.2347, 0.3959, 0.4273], ["O", 0.8439, 0.4163, 0.6804], ["Zn", 0.3803, 0.6942, 0.6698], ["O", 0.1363, 0.7209, 0.342], ["Zn", 0.5372, 0.6464, 0.2949], ["O", 0.1172, 0.8626, 0.8875], ["O", 0.4799, 0.2029, 0.2955], ["O", 0.8538, 0.7794, 0.6398], ["O", 0.2376, 0.6405, 0.427], ["Zn", 0.6774, 0.2857, 0.5121], ["Zn", 0.8587, 0.0619, 0.8253], ["Ta", 0.4398, 0.4975, 0.7701], ["Zn", 0.7356, 0.5541, 0.2713], ["O", 0.4722, 0.1114, 0.8511], ["O", 0.7857, 0.0109, 0.438], ["O", 0.049, 0.3763, 0.2889], ["Ta", 0.2766, 0.8578, 0.7303], ["Zn", 0.3673, 0.4717, 0.3716], ["O", 0.4178, 0.8944, 0.3081], ["O", 0.8107, 0.4501, 0.3036], ["O", 0.4857, 0.6532, 0.8167], ["O", 0.6201, 0.6082, 0.7375], ["O", 0.9859, 0.1628, 0.6079], ["H", 0.7638, 0.1566, 0.2253], ["H", 0.1467, 0.5993, 0.24], ["H", 0.4849, 0.4178, 0.26], ["H", 0.276, 0.8903, 0.1972], ["H", 0.4477, 0.8459, 0.9196], ["H", 0.8023, 0.4497, 0.9028], ["H", 0.8008, 0.9414, 0.9165], ["H", 0.2067, 0.5969, 0.8926]]}, "structure_after_r2scan": {"lattice_angstrom": [[10.97, 0.0, 0.0], [-5.485, 9.5, 0.0], [0.0, 0.0, 25.584]], "sites_fractional": [["W", 0.2102, 0.7249, 0.0673], ["S", 0.8767, 0.3915, 0.0054], ["S", 0.877, 0.3923, 0.1278], ["W", 0.3773, 0.0608, 0.0676], ["S", 0.0439, 0.7247, 0.0055], ["S", 0.042, 0.7255, 0.1274], ["W", 0.2105, 0.226, 0.0667], ["S", 0.877, 0.8912, 0.0062], ["S", 0.8787, 0.8931, 0.1288], ["W", 0.3779, 0.5591, 0.0674], ["S", 0.0438, 0.2258, 0.0053], ["S", 0.044, 0.2261, 0.1284], ["W", 0.5451, 0.8922, 0.0676], ["S", 0.2121, 0.5595, 0.006], ["S", 0.2111, 0.5586, 0.1285], ["W", 0.544, 0.3923, 0.0675], ["S", 0.2114, 0.0598, 0.0054], ["S", 0.2099, 0.0603, 0.1284], ["W", 0.711, 0.7254, 0.0678], ["S", 0.378, 0.3929, 0.0058], ["S", 0.3766, 0.3916, 0.1286], ["W", 0.8777, 0.0591, 0.067], ["S", 0.5449, 0.7259, 0.0061], ["S", 0.5444, 0.7254, 0.1292], ["W", 0.7101, 0.225, 0.0671], ["S", 0.3777, 0.8939, 0.0073], ["S", 0.3783, 0.8928, 0.1283], ["W", 0.8764, 0.5584, 0.0667], ["S", 0.5438, 0.226, 0.0059], ["S", 0.5447, 0.2261, 0.1291], ["W", 0.0447, 0.893, 0.0667], ["S", 0.7095, 0.559, 0.0059], ["S", 0.7111, 0.5585, 0.1289], ["W", 0.0444, 0.3925, 0.0668], ["S", 0.7104, 0.0584, 0.0056], ["S", 0.7116, 0.059, 0.1284], ["Zn", 0.9443, 0.8745, 0.7581], ["Zn", 0.1508, 0.966, 0.5097], ["O", 0.2114, 0.4148, 0.7998], ["Ta", 0.3252, 0.7466, 0.3577], ["O", 0.8595, 0.7151, 0.265], ["Zn", 0.6912, 0.7277, 0.6804], ["Ta", 0.8258, 0.2932, 0.7393], ["O", 0.0595, 0.9455, 0.578], ["O", 0.008, 0.6545, 0.612], ["O", 0.2795, 0.3607, 0.6126], ["Zn", 0.3439, 0.1909, 0.3449], ["Zn", 0.0319, 0.6625, 0.8885], ["Zn", 0.2978, 0.9348, 0.8652], ["Zn", 0.3044, 0.154, 0.6921], ["O", 0.3412, 0.6895, 0.5928], ["Zn", 0.9747, 0.9041, 0.8673], ["O", 0.9531, 0.2563, 0.4791], ["O", 0.3449, 0.1608, 0.6168], ["O", 0.3312, 0.0414, 0.743], ["O", 0.2584, 0.7981, 0.8], ["Zn", 0.3659, 0.0053, 0.5822], ["Zn", 0.1581, 0.4638, 0.7263], ["O", 0.1004, 0.0532, 0.6679], ["Zn", 0.3619, 0.5218, 0.5677], ["Zn", 0.6986, 0.1632, 0.6248], ["Zn", 0.1614, 0.6677, 0.5668], ["O", 0.4813, 0.8301, 0.5053], ["O", 0.286, 0.9048, 0.4128], ["Zn", 0.917, 0.6095, 0.4773], ["Zn", 0.605, 0.8287, 0.452], ["O", 0.5351, 0.5089, 0.2475], ["Zn", 0.8482, 0.8578, 0.5687], ["O", 0.403, 0.2357, 0.4169], ["O", 0.6642, 0.4615, 0.5762], ["Ta", 0.0962, 0.8584, 0.3802], ["Zn", 0.0411, 0.4101, 0.8286], ["O", 0.3593, 0.7997, 0.8945], ["O", 0.9476, 0.3937, 0.405], ["O", 0.9117, 0.8637, 0.3614], ["O", 0.5012, 0.837, 0.3923], ["O", 0.2374, 0.8594, 0.5317], ["O", 0.7447, 0.219, 0.2332], ["Zn", 0.8855, 0.1741, 0.5463], ["O", 0.2035, 0.8902, 0.2259], ["Zn", 0.6387, 0.9392, 0.7193], ["Zn", 0.3403, 0.006, 0.2751], ["Zn", 0.612, 0.9468, 0.3274], ["O", 0.5755, 0.6713, 0.5603], ["O", 0.1827, 0.9954, 0.3289], ["O", 0.849, 0.7135, 0.5229], ["O", 0.9861, 0.1699, 0.3773], ["O", 0.8303, 0.5329, 0.8846], ["O", 0.5879, 0.5232, 0.3582], ["Ta", 0.8159, 0.1889, 0.4139], ["O", 0.7524, 0.1273, 0.6893], ["Ta", 0.1149, 0.4492, 0.4615], ["O", 0.668, 0.8392, 0.2885], ["O", 0.3275, 0.2822, 0.7491], ["O", 0.8086, 0.9166, 0.7232], ["O", 0.1895, 0.1664, 0.5245], ["O", 0.3546, 0.5308, 0.7083], ["O", 0.8639, 0.9844, 0.8927], ["O", 0.2078, 0.4582, 0.521], ["Zn", 0.0324, 0.7328, 0.2518], ["Zn", 0.6684, 0.7686, 0.7968], ["Ta", 0.0458, 0.8349, 0.6394], ["O", 0.0186, 0.0402, 0.8043], ["O", 0.9302, 0.6663, 0.4047], ["O", 0.7289, 0.1398, 0.3463], ["O", 0.7082, 0.4557, 0.4719], ["Ta", 0.5528, 0.8463, 0.576], ["O", 0.453, 0.4224, 0.5126], ["Ta", 0.1637, 0.1743, 0.5982], ["O", 0.953, 0.4724, 0.7739], ["Zn", 0.2967, 0.2946, 0.4681], ["O", 0.3551, 0.6109, 0.3232], ["O", 0.2407, 0.8899, 0.6496], ["O", 0.0047, 0.2683, 0.7255], ["Zn", 0.4702, 0.3014, 0.5674], ["O", 0.9835, 0.0797, 0.267], ["Zn", 0.9465, 0.5284, 0.357], ["Zn", 0.7176, 0.5469, 0.8308], ["O", 0.0527, 0.5777, 0.2257], ["O", 0.0914, 0.5268, 0.8896], ["Zn", 0.8639, 0.8854, 0.2848], ["O", 0.0848, 0.9589, 0.4414], ["O", 0.5341, 0.9993, 0.6004], ["O", 0.0507, 0.5653, 0.5029], ["O", 0.6544, 0.1805, 0.4434], ["O", 0.0377, 0.7934, 0.7185], ["O", 0.8464, 0.2237, 0.8154], ["O", 0.7502, 0.959, 0.5563], ["O", 0.1778, 0.643, 0.7029], ["Ta", 0.6495, 0.5791, 0.5177], ["O", 0.4673, 0.1507, 0.5216], ["Zn", 0.9422, 1.0, 0.4181], ["Zn", 0.909, 0.3957, 0.2488], ["O", 0.7923, 0.2872, 0.5692], ["O", 0.4412, 0.8621, 0.7158], ["Zn", 0.4567, 0.2158, 0.7921], ["Zn", 0.435, 0.088, 0.4484], ["Zn", 0.1343, 0.2201, 0.7755], ["Zn", 0.626, 0.1067, 0.824], ["Zn", 0.8297, 0.4717, 0.6068], ["Zn", 0.587, 0.4009, 0.4129], ["O", 0.6441, 0.2353, 0.7624], ["O", 0.5329, 0.4171, 0.8123], ["Zn", 0.9807, 0.5915, 0.7127], ["Zn", 0.6568, 0.2331, 0.2997], ["O", 0.6319, 0.9322, 0.8034], ["O", 0.6456, 0.6747, 0.4526], ["O", 0.585, 0.8042, 0.648], ["O", 0.8262, 0.7485, 0.8187], ["Zn", 0.7553, 0.6907, 0.3894], ["Zn", 0.4201, 0.7804, 0.8256], ["Zn", 0.3032, 0.7917, 0.4744], ["Ta", 0.072, 0.2289, 0.3116], ["O", 0.2703, 0.3065, 0.3173], ["Zn", 0.9324, 0.093, 0.682], ["O", 0.2396, 0.3979, 0.422], ["O", 0.8367, 0.4134, 0.6804], ["Zn", 0.3734, 0.6868, 0.6684], ["O", 0.1285, 0.7167, 0.3381], ["Zn", 0.5231, 0.6582, 0.2796], ["O", 0.1078, 0.8557, 0.8872], ["O", 0.4709, 0.1926, 0.2938], ["O", 0.846, 0.7689, 0.6381], ["O", 0.2316, 0.6348, 0.4229], ["Zn", 0.6725, 0.2787, 0.5113], ["Zn", 0.8484, 0.0512, 0.8235], ["Ta", 0.4272, 0.4895, 0.7704], ["Zn", 0.702, 0.5371, 0.2863], ["O", 0.4645, 0.103, 0.85], ["O", 0.7781, 0.0048, 0.4386], ["O", 0.0419, 0.3693, 0.2906], ["Ta", 0.2709, 0.8508, 0.7293], ["Zn", 0.3775, 0.4714, 0.3657], ["O", 0.4096, 0.8896, 0.3058], ["O", 0.7991, 0.4373, 0.3054], ["O", 0.4697, 0.6387, 0.8197], ["O", 0.6098, 0.6116, 0.7389], ["O", 0.9838, 0.1611, 0.6066], ["H", 0.7679, 0.1448, 0.2327], ["H", 0.1358, 0.5803, 0.2396], ["H", 0.4565, 0.4172, 0.2566], ["H", 0.2454, 0.8522, 0.2026], ["H", 0.4291, 0.8362, 0.9217], ["H", 0.8044, 0.4396, 0.8964], ["H", 0.7816, 0.9256, 0.9132], ["H", 0.1926, 0.5776, 0.8951]]}, "definitions": "The barrier for holes is the channel's valence edge less the insulator's, and that for electrons is the insulator's conduction edge less the channel's. By our own rule, the glass's valence edge passes over one filled level for every 20 anions, which in oxides usually puts it 0.2 to 0.7 eV under the highest, and with nitrogen can put it further. Its conduction edge passes over up to as many empty levels that are spread over fewer than ten atoms.", "run_times": ["r²SCAN and HSE06 on the channel in our DFT code, 2 runs (3 to 12 atoms): 22 to 28 s each on 16 vCPUs (AMD EPYC, Intel Xeon).", "melt, quench and vibrations of the glass with PET-MAD, 6 runs (115 atoms): 2,824 to 3,117 s each on 4 vCPUs (AMD EPYC).", "r²SCAN relaxation of the glass in our DFT code, 6 runs (115 atoms): 147 to 1,244 s each on 16 vCPUs (AMD EPYC, Intel Xeon).", "levels of the glass in our DFT code, once with HSE06 and twice with dielectric-dependent PBE0, 6 runs (115 atoms): 307 to 850 s each on 16 vCPUs (AMD EPYC, Intel Xeon).", "melt and quench of the film with PET-MAD, 16 runs (150 atoms): 2,291 to 3,642 s each on 4 vCPUs (AMD EPYC).", "relaxation of the sheet on the film with PET-MAD and D3, 16 runs (186 atoms): 314 to 884 s each on 4 vCPUs (AMD EPYC, Intel Xeon).", "r²SCAN+rVV10 relaxation of the stack in our DFT code, 16 runs (186 atoms): 72 to 226 s each on 16 vCPUs (AMD EPYC, Intel Xeon)."]}